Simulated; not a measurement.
{"formula": "La6RuIr2Br3", "space_group": "C2/m", "property": "plasma frequency and Fermi velocity", "method": {"name": "r²SCAN+rVV10", "program": "The DFT code and BoltzTraP2 26.3.1", "known_error": "In our tests on 28 metals, its plasma frequencies missed the measured ones by 13% in the median and were mostly too high, most of all in the magnets Fe and FeSn, at 1.7 and 2.6 times the measured."}, "notes": ["BoltzTraP2 interpolated the bands from 3473 irreducible k-points. The sums over the Fermi surface are at 300 K, without spin–orbit coupling. The plasma frequency is Drude's, unscreened. All electrons are taken to have one mean free path λ, which isn't calculated. Correlations that make electrons heavier are left out."], "structure": {"cell": {"a": 19.717, "b": 4.154, "c": 9.152, "beta": 111.02}, "sites": [["La", "4i", 0.1528, 0, 0.1096], ["La", "4i", 0.1777, 0, 0.5537], ["La", "4i", 0.4901, 0, 0.7825], ["Ru", "2a", 0, 0, 0], ["Ir", "4i", 0.3331, 0, 0.6656], ["Br", "2c", 0, 0, 0.5], ["Br", "4i", 0.3337, 0, 0.1661]], "relaxed_in": "r²SCAN+rVV10", "starting_structure": "a calculated one from the Alexandria database"}, "values": {"plasma_frequency_eV": 2.39, "rms_fermi_velocity_1e5_m_per_s": 4.22, "resistivity_times_mean_free_path_1e-16_ohm_m2": 39.5, "lowest_plasma_frequency_eV": 0.78, "highest_plasma_frequency_eV": 2.97, "resistivity_times_mean_free_path_along_best_axis_1e-16_ohm_m2": 26.2, "resistivity_times_mean_free_path_along_worst_axis_1e-16_ohm_m2": 320}, "ground_state": {"method": "r²SCAN+rVV10", "program": "dft", "energy_above_hull_meV_per_atom": 0, "magnetic_order": "none"}, "notes_on_the_results": {"notes": ["The plasma frequency is 2.97 eV at 27° from [101], 2.78 along b and 0.78 at 16° from [10−1], with a root mean square of 2.39. On their own k-mesh, these sums have 0.36 states per eV and atom at the Fermi level.", "The resistivity times λ is 26.2 × 10⁻¹⁶ Ω m² at 26° from [101], 28.8 along b and 320 at 16° from [10−1], with a harmonic mean of 39.5."]}, "run_times": {"this_property": ["r²SCAN+rVV10 single point with band energies, 11 runs (12 atoms, 160 k-points): from 20 s (bands at 320 k-points) to 2.5 min (bands at 1,326 k-points) on 16 vCPUs, summing to 14 min.", "BoltzTraP2, band interpolation and Boltzmann transport, 4 runs (12 atoms, 5 bands): from 4 s (64 irreducible k-points) to 11 s (1,326 irreducible k-points) on 4 vCPUs (AMD EPYC), summing to 24 s.", "BoltzTraP2, band interpolation and Boltzmann transport (12 atoms, 5 bands, 3,473 irreducible k-points): 24 s on 32 vCPUs (AMD EPYC).", "Together these used 4.0 vCPU-hours."]}}